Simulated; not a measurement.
{"formula": "C26H22N6", "space_group": "P-1", "property": "electric field gradients and quadrupole couplings", "method": {"name": "r²SCAN+rVV10", "program": "dft", "known_error": "In our tests on 74 crystals, 83 quadrupole couplings of various elements lay typically 10% from the measured ones, and within 25% four times in five, though small ones can be far off."}, "notes": ["The gradients are for atoms at rest. Vzz is the tensor's principal value of largest size. A coupling is the size of eQVzz/h, for the isotope's tabulated quadrupole moment Q (Stone, IAEA, INDC(NDS)-0833, 2021). A site's number counts its element's sites in the structure's order.", "Our tests had no ²H, and no ¹⁴N in a molecule. Where water or a CH₃, NH₃ or NH₄ group turns, a measured coupling is an average, and can be far smaller.", "The remaining notes are on the crystal's structure and ground state.", "In a crystal of molecules, the gap in r²SCAN+rVV10 was typically 35 to 45% narrower than by G₀W₀ in our tests."], "caution": "Some of these results are doubtful; see the notes after them.", "values": {"sites": {"C1": {"Vzz_1e21_V_per_m2": 3.1, "asymmetry": 0.03}, "C2": {"Vzz_1e21_V_per_m2": 2.82, "asymmetry": 0.11}, "C3": {"Vzz_1e21_V_per_m2": 1.06, "asymmetry": 0.38}, "C4": {"Vzz_1e21_V_per_m2": 2.12, "asymmetry": 0.01}, "C5": {"Vzz_1e21_V_per_m2": 1.32, "asymmetry": 0.18}, "C6": {"Vzz_1e21_V_per_m2": -1.4, "asymmetry": 0.97}, "C7": {"Vzz_1e21_V_per_m2": 2.43, "asymmetry": 0.42}, "C8": {"Vzz_1e21_V_per_m2": 2.38, "asymmetry": 0.53}, "C9": {"Vzz_1e21_V_per_m2": 3.0, "asymmetry": 0.16}, "C10": {"Vzz_1e21_V_per_m2": -1.63, "asymmetry": 0.24}, "C11": {"Vzz_1e21_V_per_m2": 3.62, "asymmetry": 0.1}, "C12": {"Vzz_1e21_V_per_m2": 2.92, "asymmetry": 0.13}, "C13": {"Vzz_1e21_V_per_m2": 3.07, "asymmetry": 0.12}, "H1": {"Vzz_1e21_V_per_m2": 2.8, "asymmetry": 0.03, "isotope": "2H", "quadrupole_coupling_size_MHz": 0.193, "highest_NQR_line_MHz": 0.146}, "H2": {"Vzz_1e21_V_per_m2": 2.79, "asymmetry": 0.03, "isotope": "2H", "quadrupole_coupling_size_MHz": 0.193, "highest_NQR_line_MHz": 0.146}, "H3": {"Vzz_1e21_V_per_m2": 2.83, "asymmetry": 0.07, "isotope": "2H", "quadrupole_coupling_size_MHz": 0.195, "highest_NQR_line_MHz": 0.15}, "H4": {"Vzz_1e21_V_per_m2": 2.78, "asymmetry": 0.08, "isotope": "2H", "quadrupole_coupling_size_MHz": 0.192, "highest_NQR_line_MHz": 0.148}, "H5": {"Vzz_1e21_V_per_m2": 2.76, "asymmetry": 0.03, "isotope": "2H", "quadrupole_coupling_size_MHz": 0.191, "highest_NQR_line_MHz": 0.145}, "H6": {"Vzz_1e21_V_per_m2": 2.9, "asymmetry": 0.06, "isotope": "2H", "quadrupole_coupling_size_MHz": 0.201, "highest_NQR_line_MHz": 0.153}, "H7": {"Vzz_1e21_V_per_m2": 2.8, "asymmetry": 0.07, "isotope": "2H", "quadrupole_coupling_size_MHz": 0.193, "highest_NQR_line_MHz": 0.148}, "H8": {"Vzz_1e21_V_per_m2": 2.77, "asymmetry": 0.07, "isotope": "2H", "quadrupole_coupling_size_MHz": 0.191, "highest_NQR_line_MHz": 0.147}, "H9": {"Vzz_1e21_V_per_m2": 2.67, "asymmetry": 0.07, "isotope": "2H", "quadrupole_coupling_size_MHz": 0.184, "highest_NQR_line_MHz": 0.142}, "H10": {"Vzz_1e21_V_per_m2": 2.9, "asymmetry": 0.05, "isotope": "2H", "quadrupole_coupling_size_MHz": 0.2, "highest_NQR_line_MHz": 0.153}, "H11": {"Vzz_1e21_V_per_m2": 2.88, "asymmetry": 0.06, "isotope": "2H", "quadrupole_coupling_size_MHz": 0.199, "highest_NQR_line_MHz": 0.153}, "N1": {"Vzz_1e21_V_per_m2": -9.09, "asymmetry": 0.64, "Vzz_axis": "at 37° to its shortest bond (to C)", "isotope": "14N", "quadrupole_coupling_size_MHz": 4.49, "highest_NQR_line_MHz": 4.09}, "N2": {"Vzz_1e21_V_per_m2": -8.99, "asymmetry": 0.16, "Vzz_axis": "at 58° to its shortest bond (to C)", "isotope": "14N", "quadrupole_coupling_size_MHz": 4.44, "highest_NQR_line_MHz": 3.51}, "N3": {"Vzz_1e21_V_per_m2": -7.72, "asymmetry": 0.38, "Vzz_axis": "at 86° to its shortest bond (to N)", "isotope": "14N", "quadrupole_coupling_size_MHz": 3.82, "highest_NQR_line_MHz": 3.23}}}, "structure": {"cell": {"a": 5.501, "b": 7.764, "c": 11.705, "alpha": 97.44, "beta": 103.01, "gamma": 91.71}, "sites": [["C", "2i", 0.0212, 0.3976, 0.1832], ["C", "2i", 0.0239, 0.3078, 0.2789], ["C", "2i", 0.018, 0.0865, 0.8629], ["C", "2i", 0.0164, 0.9837, 0.5602], ["C", "2i", 0.1324, 0.9223, 0.3708], ["C", "2i", 0.1501, 0.8829, 0.2505], ["C", "2i", 0.1939, 0.8614, 0.6039], ["C", "2i", 0.1922, 0.7842, 0.7129], ["C", "2i", 0.195, 0.6077, 0.9061], ["C", "2i", 0.3223, 0.8285, 0.4329], ["C", "2i", 0.3637, 0.3722, 0.6264], ["C", "2i", 0.4092, 0.7872, 0.802], ["C", "2i", 0.4093, 0.7018, 0.8991], ["H", "2i", 0.0006, 0.046, 0.1174], ["H", "2i", 0.0264, 0.8247, 0.0656], ["H", "2i", 0.1877, 0.4722, 0.1789], ["H", "2i", 0.1943, 0.3087, 0.3472], ["H", "2i", 0.2131, 0.1116, 0.8606], ["H", "2i", 0.1973, 0.5405, 0.9819], ["H", "2i", 0.2129, 0.3233, 0.5503], ["H", "2i", 0.2902, 0.3938, 0.7055], ["H", "2i", 0.4446, 0.4947, 0.6108], ["H", "2i", 0.4237, 0.2915, 0.0304], ["H", "2i", 0.4244, 0.1406, 0.2047], ["N", "2i", 0.3425, 0.7843, 0.244], ["N", "2i", 0.3545, 0.7945, 0.5441], ["N", "2i", 0.45, 0.755, 0.3547]], "relaxed_in": "r²SCAN+rVV10", "starting_structure": "a measured one from the Crystallography Open Database"}, "ground_state": {"method": "r²SCAN+rVV10", "program": "dft", "energy_above_hull_meV_per_atom": 201, "magnetic_order": "none"}, "notes_on_the_results": {"notes": ["By Löwdin's projections, N1's p orbital along the axis of Vzz holds 1.54 electrons, and the two across it 1.11 each on average; N2's p orbital along the axis of Vzz holds 1.60 electrons, and the two across it 1.15 each on average; N3's p orbital along the axis of Vzz holds 1.50 electrons, and the two across it 1.13 each on average. These counts move charge from anions to cations, so they compare only between sites with like neighbours, and to about 0.03 electron. In our tests such counts followed large changes of a gradient, but not always those of about 10%.", "Where the asymmetry is near 1, Vzz's sign and axis say little.", "The remaining notes are on the crystal's structure and ground state.", "Its volume ends 10% smaller than in the measured structure from which it began. The calculation leaves out thermal and zero-point expansion."]}, "run_times": {"this_property": ["r²SCAN+rVV10 single point with electric field gradients (54 atoms, 96 k-points): 19 s on 16 vCPUs (AMD EPYC).", "r²SCAN+rVV10 single point (54 atoms, 96 k-points): 37 s on 16 vCPUs (AMD EPYC).", "Together these used 15 vCPU-minutes."]}}